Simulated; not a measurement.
{"formula": "HfI4", "space_group": "C2/c", "property": "point defect", "of": {"defect": "interstitial Hf"}, "method": {"name": "DD-RSH-CAM supercell at one k-point, with the atoms held where r²SCAN+rVV10 left them after a search in PBEsol, and corrected for its size", "program": "VASP 6.6.1, with our DFT code for the band gap and the permittivities, and pydefect 0.10.1 for the correction"}, "notes": ["Charges from +4 to −2 were calculated, in a supercell of 60 atoms whose images lie 11.8 Å apart. There, at one mean-value k-point, away from Γ, VASP relaxed 25 defect structures with PBEsol, and then, with r²SCAN+rVV10, the best at each charge that the defect held. A relaxation stops, often at its first step in the second functional, once it is predicted to gain under 4 meV more in the first or 8 meV in the second, and that gain is counted. One that runs out of steps may have up to 50 meV left. The size correction (after Kumagai and Oba) uses a static permittivity of 5.5 to 9.0 by axis.", "Each charge's spin was chosen at a k-point that splits degenerate levels, and in PBEsol unless another came close there, so a higher one may be the true one. Only its likeliest places were calculated, so a lower one may have been missed. Only the nearest neighbours are listed, so longer bonds may be left out.", "The remaining notes are on the crystal's structure and ground state.", "The gap of a halide in r²SCAN+rVV10 is typically 25 to 35% too narrow, by our tests.", "With spin–orbit coupling a gap in r²SCAN+rVV10 is usually too narrow, so it needn't be nearer the real one than the gap without."], "caution": "Some of these results are doubtful; see the notes after them.", "values": {"host_band_gap_eV": 3.58, "stable_charges": [4, 3, 2, 1, 0, -1, -2], "transition_levels": [{"charges": "+4/+3", "above_valence_band_eV": 0.74, "below_conduction_band_eV": 2.85}, {"charges": "+3/+2", "above_valence_band_eV": 1.27, "below_conduction_band_eV": 2.32}, {"charges": "+2/+1", "above_valence_band_eV": 1.98, "below_conduction_band_eV": 1.61}, {"charges": "+1/0", "above_valence_band_eV": 2.55, "below_conduction_band_eV": 1.04}, {"charges": "0/-1", "above_valence_band_eV": 2.95, "below_conduction_band_eV": 0.63}, {"charges": "-1/-2", "above_valence_band_eV": 3.37, "below_conduction_band_eV": 0.21}]}, "structure": {"cell": {"a": 11.801, "b": 11.813, "c": 12.918, "beta": 116.36}, "sites": [["Hf", "8f", 0.0772, 0.1385, 0.1248], ["I", "8f", 0.0535, 0.3658, 0.115], ["I", "8f", 0.0633, 0.1161, 0.6201], ["I", "8f", 0.1742, 0.1172, 0.37], ["I", "8f", 0.1898, 0.3759, 0.8645]], "relaxed_in": "r²SCAN+rVV10", "starting_structure": "a measured one from the Crystallography Open Database"}, "ground_state": {"method": "r²SCAN+rVV10", "program": "our DFT code", "energy_above_hull_meV_per_atom": 0, "magnetic_order": "none"}, "notes_on_the_results": {"notes": ["VASP then ran DD-RSH-CAM on seven of the defect's structures and on the perfect cell, with the atoms held. Those are the states that were stable in r²SCAN or might become so, with any other spin that lay lowest in PBEsol but that neither of the two could hold, and the hybrid hasn't tested any other charge. The valence-band top is the perfect cell's highest level, moved by r²SCAN's step from its k-point to the true top, and the gap of 3.6 eV is DD-RSH-CAM's by our DFT code. These values leave out spin–orbit coupling, which narrows the ground state's gap by 0.28 eV. DD-RSH-CAM's share of exact exchange falls from 100% at short range to 21% at long range, which is the inverse of the crystal's electronic permittivity, and is half way between at 0.4 Å. Where a band edge is made of d levels whose shell isn't full, DD-RSH-CAM's gap can be far too wide: by 1 to 3 eV in the monoxides from MnO to NiO (Liu et al., 2020, J. Phys.: Condens. Matter 32, 015502). In our tests it is 0.7 eV too wide in TiO₂, whose shell is empty, and in LiCoO₂, whose cobalt has no moment, it is 6.5 eV where HSE06 gives 4.2.", "As the Fermi level rises through the gap, the defect's charge goes from +4 to +3, then +2, then +1, then 0, then −1, then −2. (+4/+3) lies 0.74 eV above the valence-band top and 2.85 eV below the conduction-band bottom. (+3/+2) lies 1.27 eV above the valence-band top and 2.32 eV below the conduction-band bottom. (+2/+1) lies 1.98 eV above the valence-band top and 1.61 eV below the conduction-band bottom. (+1/0) lies 2.55 eV above the valence-band top and 1.04 eV below the conduction-band bottom. (0/−1) lies 2.95 eV above the valence-band top and 0.63 eV below the conduction-band bottom. (−1/−2) lies 3.37 eV above the valence-band top and 0.21 eV below the conduction-band bottom.", "Counting from the valence-band top, the study from r²SCAN+rVV10's energies, in HSE06's gap of 2.9 eV, has (+4/+3) at 0.44 eV; (+3/+2) at 0.93 eV; (+2/+1) at 1.51 eV; (+1/0) at 2.09 eV; (0/−1) at 2.49 eV. That puts (+4/+3) 2.42 eV, (+3/+2) 1.94 eV, (+2/+1) 1.35 eV, (+1/0) 0.77 eV and (0/−1) 0.38 eV below HSE06's conduction-band bottom.", "At a charge of +4, it has 6 I at 2.79 to 2.95 Å. At a charge of +3, with one unpaired electron and 92% of the atoms' spin on two Hf, it has 6 I at 2.78 to 3.09 Å. At a charge of +2, it has 6 I at 2.76 to 3.30 Å and 1 Hf at 3.25 Å. At a charge of +1, with one unpaired electron and 91% of the atoms' spin on two Hf, it has 6 I at 2.78 to 3.27 Å and 1 Hf at 3.21 Å. At a charge of 0, it has 6 I at 2.78 to 3.32 Å and 2 Hf at 3.09 to 3.29 Å.", "Where Hf has a partly filled d or f shell, its levels are less sure, since its structures and spins come from semilocal functionals, and a hybrid too can misplace such a shell. That near the conduction-band bottom, and at so high a charge, (−1/−2) may not lie in the gap at all, given the error of the correction for the cell's size.", "In r²SCAN another spin lay about as low at a charge of +2 and 0. The hybrid may not have been run with that spin, so such a charge may be more stable than it seems here.", "The remaining notes are on the crystal's structure and ground state.", "The ground state's band edges weren't searched for again with spin–orbit coupling, so its gap with that may be too wide."], "on_the_method": {"known_error": "This sort of defect wasn't checked systematically, but donors' levels deeper than 0.1 eV were 0.4 eV from measured ones on average, and anion vacancies' 0.2 eV."}}, "run_times": {"this_property": ["Our DFT code, r²SCAN DFPT permittivity and Born charges with their ground state (20 atoms, 24 k-points, further k-points of its own for the field's response): 66 s on 16 vCPUs (Intel Xeon).", "Our DFT code, RPA@r²SCAN dielectric matrix at one q-point with its ground state (20 atoms, 1 k-point, 3,365 empty bands, 100 eV screening cutoff): 5.0 min on 16 vCPUs (Intel Xeon).", "Our DFT code, DD-RSH-CAM single point (20 atoms, 12 k-points): 5.2 min on 32 vCPUs (Intel Xeon).", "Our DFT code, DD-RSH-CAM's screened stand-in single point with band energies (20 atoms, 12 k-points, bands at 1 k-point): 6.8 min on 32 vCPUs (Intel Xeon).", "Our DFT code, r²SCAN single point (20 atoms, 12 k-points): 16 s on 4 vCPUs (AMD EPYC).", "Our DFT code, r²SCAN single point (20 atoms, 75 k-points): 20 s on 16 vCPUs (AMD EPYC).", "Our DFT code, r²SCAN single point with band energies, 2 runs (20 atoms): 16 s (30 k-points, bands at 4 k-points) and 37 s (12 k-points, bands at 42 k-points) on 16 vCPUs.", "Our DFT code, r²SCAN single point with band energies (20 atoms, 12 k-points, bands at 5 k-points): 25 s on 4 vCPUs (AMD EPYC).", "Our DFT code, HSE06 single point with band energies (20 atoms, 12 k-points, bands at 1 k-point): 6.4 min on 32 vCPUs (Intel Xeon).", "Our DFT code, r²SCAN DFPT Γ-point phonons, permittivity and Born charges with their ground state (20 atoms, 24 k-points, further k-points of its own for the field's response): 4.4 min on 16 vCPUs (Intel Xeon).", "pydefect, finite-size charge corrections, 36 runs: 2 to 4 s each on 4 vCPUs, summing to 94 s.", "Its runs, timed or not, include those on the perfect crystal, and the semilocal search for the defect's structures."]}}